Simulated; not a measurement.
{"formula": "Fe(NH3)2PO4", "space_group": "P2_1/c", "property": "refractive index and optical absorption", "method": {"name": "r²SCAN+U by independent particles, moved to HSE06's gap, without excitons, local fields, phonons or spin–orbit coupling", "program": "dft", "known_error": "We have no test on magnets, and in our tests on 54 other crystals with direct gaps over 1.2 eV, it missed the refractive index measured below the gap by 3% on average."}, "notes": ["In a magnet one shift for all transitions is crude, and those within an ion's own shell, which colour many such crystals, are missing.", "The onsets share the error of HSE06's gap. In our tests on 44 magnetic insulators of 3d metals, HSE06 missed the measured gap, mostly an edge of absorption, by 0.7 eV on average, and was usually too wide.", "The remaining notes are on the crystal's structure and ground state.", "In our tests on oxides, the gap in r²SCAN with a U missed measured ones by 0.5 eV on average, and was about as often too wide as too narrow.", "r²SCAN+U can choose the wrong magnetic order, or give one to a crystal that really has none."], "values": {"refractive_index_at_long_wavelengths": 1.7, "electronic_permittivity": 2.9, "refractive_index_at_589_nm": 1.74, "refractive_index_at_589_nm_by_polarisation": {"perpendicular to the ab plane": 1.72, "along b": 1.72, "along a": 1.77}, "birefringence_at_long_wavelengths": 0.038, "birefringence_at_589_nm": 0.052, "abbe_number": 25, "onset_of_direct_absorption_at_1_per_μm_eV": 3.99, "onset_above_band_gap_eV": 0.02, "onset_of_direct_absorption_at_10_per_μm_eV": 4.2, "direct_absorption_at_589_nm_per_μm": 0, "efficiency_of_an_ideal_solar_cell_0.5_μm_thick_by_direct_absorption_percent": 0.0}, "structure": {"cell": {"a": 6.386, "b": 10.148, "c": 9.637, "beta": 128.25}, "sites": [["Fe", "4e", 0.1656, 0.1581, 0.4115], ["P", "4e", 0.209, 0.6619, 0.9592], ["O", "4e", 0.0603, 0.7187, 0.3379], ["O", "4e", 0.126, 0.5353, 0.8468], ["O", "4e", 0.1469, 0.6501, 0.0899], ["O", "4e", 0.4879, 0.1819, 0.4261], ["N", "4e", 0.2336, 0.1439, 0.0126], ["N", "4e", 0.4171, 0.1034, 0.687], ["H", "4e", 0.1444, 0.0778, 0.9111], ["H", "4e", 0.156, 0.1358, 0.0781], ["H", "4e", 0.3261, 0.025, 0.6956], ["H", "4e", 0.4025, 0.5733, 0.7751], ["H", "4e", 0.4328, 0.127, 0.0995], ["H", "4e", 0.4441, 0.1761, 0.77]], "relaxed_in": "r²SCAN+U (U = 2.5 eV on Fe)", "starting_structure": "a calculated one from the Materials Project"}, "ground_state": {"method": "r²SCAN+U", "program": "dft", "energy_above_hull_meV_per_atom": 0, "magnetic_order": "antiferromagnetic"}, "notes_on_the_results": {"notes": ["Every transition is moved up by 1.04 eV, which makes the least direct gap 3.97 eV, as in HSE06. That is also its band gap, to within 0.02 eV.", "The transition across r²SCAN+U's least direct gap is weak: its Kane energy 2|p|²/m is 0.02 eV, as a mean over polarisations. That is summed over the 4 transitions within about 0.03 eV of the lowest. The first transition at that point whose mean Kane energy is 1 eV or more lies 2.45 eV higher.", "The polarisations' onsets lie close together: their spread, from where one reaches 1 per μm to where all do, is 0.02 eV.", "Up to 11 eV, the mean ε₂, smoothed by 0.1 eV, has peaks of 1.7 at 4.5 eV, 1.4 at 5.3 eV, 1.6 at 6.8 eV and 1.8 at 10.2 eV."]}, "run_times": {"this_property": ["HSE06 single point with band energies (112 atoms, 6 k-points, bands at 7 k-points, spin-polarised): 97 s on 32 vCPUs (AMD EPYC).", "r²SCAN+U single point with independent-particle optics (112 atoms, 40 k-points, 534 bands, k·p interpolation between the k-points, spin-polarised): 5.8 min on 16 vCPUs (AMD EPYC).", "r²SCAN+U single point with independent-particle optics (112 atoms, 40 k-points, 1 k-point for the optics, 191 empty bands, spin-polarised): 5.4 min on 16 vCPUs (AMD EPYC).", "Together these used 3.8 vCPU-hours."]}}